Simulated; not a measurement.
{"formula": "Dy3CuSnSe7", "space_group": "P6_3", "property": "lattice thermal conductivity", "of": {"temperature_K": 600}, "method": {"name": "the phonons' Boltzmann equation with three-phonon, four-phonon and isotope scattering, and wave-like tunnelling between branches, on forces from r²SCAN", "program": "Our DFT code, phono3py 4.13 and FourPhonon 1.3, with our own scripts for the force constants", "known_error": "In our test of r²SCAN near 300 K on 7 crystals with such strongly damped phonons, it was typically a factor of 1.4 from the measured value, and mostly too low."}, "notes": ["The crystal is taken as perfectly ordered, and any mixing of its elements on one kind of site, as in a solid solution, would usually lower the conductivity, and greatly if their masses differ widely.", "The conductivity is a mean over directions, for the perfect lattice as it is at 0 K, whether or not that survives to this temperature.", "The force constants were fitted to the forces in 58 randomly displaced supercells, with Born charges found by perturbation theory in our DFT code with r²SCAN.", "The strongest bonds set the cubic forces' share, which says little of a loosely held atom.", "The carriers' medians are weighted by the heat that each mode carries, and that of the free path needn't be the product of the other two. These medians follow whichever modes still carry the heat, so more scattering can raise them.", "Branches are counted from the lowest at each wavevector.", "The phonons' mesh has 225 wavevectors, and a listed mode's share of the heat is that of all its equivalent wavevectors together. The modes nearest Γ also stand for the longer waves that the mesh misses, so their shares, and those of the lowest frequencies, depend on the mesh. The four-phonon rates are sampled at random, so the lifetime and share of a mode that is scattered mostly that way can be far off.", "Tunnelling between branches is in the conductivity, and is left out of the shares of the heat and of the medians.", "The 4f levels of Dy, which scatter phonons and hold heat in a real crystal, are left out.", "An element's sites are numbered in the order in which the structure lists them.", "Wavevectors q are in the reciprocal axes of the conventional cell.", "Our tests of these vibrations against measurement had no crystal with a partly filled 4f shell in the core.", "The values leave out spin–orbit coupling.", "The remaining notes are on the crystal's structure and ground state.", "Dy is calculated as trivalent, with its 4f electrons held in the core, so their moment and levels are left out. Its PAW file is pslibrary's, regenerated with an added f projector that was set by agreement with VASP.", "r²SCAN puts Cu's and Ag's filled d levels too high, so such a compound's gap is typically 0.6 to 1.1 eV too narrow, and can close.", "The ground state's values with spin–orbit coupling are our DFT code's without it, plus the changes that VASP finds in r²SCAN, since our DFT code can't add it with our PAW files that hold 4f electrons in the core."], "caution": "Some of these results are doubtful; see the notes after them.", "values": {"conductivity_W_per_m_K": 0.42, "conductivity_by_axis_W_per_m_K": {"a": 0.4, "b": 0.4, "c": 0.45}, "isotopically_pure_conductivity_W_per_m_K": 0.42, "conductivity_in_100_nm_grains_W_per_m_K": 0.4, "conductivity_by_axis_within_one_100_nm_grain_W_per_m_K": {"a": 0.39, "b": 0.39, "c": 0.42}, "frequency_below_which_heat_is_carried_in_100_nm_grains_cm-1": {"50%": 32, "90%": 96}, "percent_of_heat_by_the_lowest_three_branches_in_100_nm_grains": 53, "lattice_thermal_diffusivity_mm2_per_s": 0.25, "isochoric_heat_capacity_MJ_per_m3_K": 1.69, "heat_carriers": {"median_free_path_nm": 5.3, "median_speed_km_per_s": 1.6, "median_lifetime_ps": 3.3, "percent_of_heat_capacity_that_carries_half_the_heat": 0.56}, "frequency_below_which_heat_is_carried_cm-1": {"50%": 28, "90%": 91}, "percent_of_heat_by_frequency_cm-1": {"0 to 20": 33, "20 to 40": 35, "40 to 60": 13, "60 to 80": 6, "80 to 100": 4, "100 to 120": 3, "120 to 140": 2, "over 140": 3}, "percent_of_heat_by_branch": {"1": 24, "2": 24, "3": 8, "4": 13, "5": 2, "6": 2, "7 to 72": 27}, "modes_that_carry_the_most_heat": [{"branch": 4, "at": "q = (1/5, 0, 1/9)", "equivalent_wavevectors": 12, "frequency_cm-1": 33, "speed_km_per_s": 3.0, "lifetime_ps": 3.4, "percent_of_heat": 8.4}, {"branch": 1, "at": "q = (1/5, 0, 0)", "equivalent_wavevectors": 6, "frequency_cm-1": 14, "speed_km_per_s": 1.9, "lifetime_ps": 11, "percent_of_heat": 6.6}, {"branch": 1, "at": "q = (1/5, 0, 1/9)", "equivalent_wavevectors": 12, "frequency_cm-1": 16, "speed_km_per_s": 1.6, "lifetime_ps": 8.5, "percent_of_heat": 5.8}, {"branch": 2, "at": "q = (1/5, 0, 0)", "equivalent_wavevectors": 6, "frequency_cm-1": 15, "speed_km_per_s": 1.8, "lifetime_ps": 8.7, "percent_of_heat": 5.1}, {"branch": 2, "at": "q = (1/5, 0, 1/9)", "equivalent_wavevectors": 12, "frequency_cm-1": 18, "speed_km_per_s": 1.7, "lifetime_ps": 5.6, "percent_of_heat": 4.8}, {"branch": 1, "at": "q = (0, 0, 1/9)", "equivalent_wavevectors": 2, "frequency_cm-1": 11, "speed_km_per_s": 1.9, "lifetime_ps": 26, "percent_of_heat": 4.0}, {"branch": 2, "at": "q = (0, 0, 1/9)", "equivalent_wavevectors": 2, "frequency_cm-1": 11, "speed_km_per_s": 1.9, "lifetime_ps": 24, "percent_of_heat": 3.6}, {"branch": 3, "at": "q = (0, 0, 1/9)", "equivalent_wavevectors": 2, "frequency_cm-1": 18, "speed_km_per_s": 2.9, "lifetime_ps": 8.5, "percent_of_heat": 3.2}], "heat_capacity_weighted_anharmonic_linewidth_percent_of_frequency": 6.4, "that_linewidth_without_four_phonon_scattering_percent": 3.9, "cubic_forces_at_classical_thermal_displacements_percent_of_harmonic": 26, "four_phonon_percent_of_heat_carrying_phonons_scattering": 21, "tunnelling_percent_of_conductivity": 49}, "structure": {"cell": {"a": 10.17, "c": 6.505}, "sites": [["Dy", "6c", 0.1554, 0.3584, 0], ["Cu", "2a", 0, 0, 0.394], ["Sn", "2b", "1/3", "2/3", 0.5712], ["Se", "2b", "1/3", "2/3", 0.1829], ["Se", "6c", 0.0795, 0.5576, 0.7521], ["Se", "6c", 0.119, 0.2637, 0.4214]], "relaxed_in": "r²SCAN", "starting_structure": "a calculated one from the Materials Project"}, "ground_state": {"method": "r²SCAN", "program": "our DFT code", "energy_above_hull_meV_per_atom": 30, "magnetic_order_without_4f_moments": "none"}, "notes_on_the_results": {"notes": ["The conductivity would be 16% higher without four-phonon scattering, and unchanged in the relaxation-time approximation.", "Our own correction for the longest sound waves, which phono3py's mesh samples poorly, gives 8% of the conductivity.", "The grains' walls are taken to scatter every phonon. The conductivity in grains includes 0.21 W/(m K) of tunnelling, which was calculated again with the walls' scattering added to the modes' widths. The values by axis within one grain include tunnelling.", "Tunnelling isn't calculated again for the mean values without four-phonon scattering and with one isotope of each element, but is held at 0.21 W/(m K).", "By the fitted force constants, the lowest optical mode at Γ is 26 cm⁻¹, moving the atoms mostly perpendicular to c, with 72% of its kinetic energy on Dy and 28% on Se (17% on Se2 and 11% on Se3); and the lowest mode of the waves that double the cell, at M, is 27 cm⁻¹, moving the atoms mostly perpendicular to c, with 53% of its kinetic energy on Dy, 36% on Se (22% on Se2 and 11% on Se3) and 11% on Sn. Under 40 cm⁻¹ the fit can be off by tens of cm⁻¹, and can hide a weak instability. A mode can be low because its atoms are heavy, so these shares needn't show which atom is held most loosely.", "At 600 K its phonons are strongly damped. Heat then also shifts their frequencies, which is left out, and can change the value by a third or more.", "A separate calculation of its harmonic spectrum, by frozen waves, found no imaginary mode at its own wavevectors."]}, "run_times": {"this_property": ["Drawing of randomly displaced supercells: 2 s on 4 vCPUs (AMD EPYC).", "Our DFT code, r²SCAN single point, 62 runs: from 17 s (72 atoms, 4 k-points) to 3.2 min (120 atoms, 2×2×2 k-mesh) on 16 vCPUs, summing to 46 min.", "Our DFT code, r²SCAN DFPT permittivity and Born charges with their ground state (24 atoms, 45 k-points, 288-point k-mesh for the field's response in a reduced basis): 22 min on 16 vCPUs (AMD EPYC).", "phono3py and FourPhonon, phonon Boltzmann transport with three-phonon scattering and randomly sampled four-phonon processes, after a fit of force constants to given forces (24 atoms, 225 three-phonon q-points): 2.7 min on 16 vCPUs (Intel Xeon).", "Together these used 19 vCPU-hours."]}}